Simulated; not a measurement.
{"material": "amorphous SiO₂/largely crystalline HfO₂ with an oxide layer of Ca", "family": "dipole layers between amorphous silica and largely crystalline hafnia", "design": {"dopant": "Ca", "codopant": null, "share": 50}, "added_cations_1e14_per_cm2": {"Ca": 7.26}, "method": "Learned potentials made this structure. NEP89 quenched the two films, and PET-MAD relaxed them, and then, with every mass set to 25 u, melted the middle of the stack at 5000 K, held it at 3200 K for 4.5 ps, cooled it to 1400 K in 9 ps and then to 100 K, and relaxed it. r²SCAN at 500 eV (PAW, Γ point, dipole correction) then relaxed it for up to 12 steps, towards 0.12 eV/Å. Atoms tagged 0 stayed where the potentials put them, and those tagged 2 moved as one body. The undoped stacks' and crystalline oxides' values were calculated beforehand in the DFT code, with the same PAW files. A threshold shift is the vacuum step of a blank, which is the same stack with a layer of HfO₂, less this stack's.", "check_against_measurements": "This method missed its check: for six elements, differences between mean shifts were 0.32 V off, where 0.25 was allowed and predicting no change gives 0.44. That supports a large change's direction, and not its size. The other quantities are unchecked. No measured shift was compared for Ca.", "limits": "There is no silicon channel, gate metal or fixed charge, and the layer was put at the interface by hand. The potentials have no explicit long-range electrostatics. PET-MAD's energies favour large dipoles more than r²SCAN's do, so it probably exaggerates differences between layers. The slab's free faces can set its gap. The melt's height is fixed by an assumed volume for each oxide, which the added thickness mostly repeats.", "note": "This is one small glass. Its step scatters from glass to glass by 0.6 to 1.2 V, depending on the layer, so only the mean of many is a prediction. A state's shares are as the DFT code divides it among the atoms, and another division would give other shares.", "zero_of_the_shifts": "The blank only adds HfO₂ to HfO₂, which should shift nothing, yet its vacuum step lies 0.26 ± 0.05 V from that of the stack with no layer, for an unknown cause. So the zero of these shifts is unsure by about that much, and those from the blank were mostly more negative than the measured ones.", "threshold_shift_of_all_cells_V": {"mean": -0.842, "standard_error": 0.079, "cells": 128, "mean_from_the_stack_with_no_layer": -0.578}, "r2SCAN": {"vacuum_step_hafnia_less_silica_eV": -2.15, "slab_gap_eV": 3.409, "highest_filled_state_shares": {"O": 0.93, "Si": 0.04, "Hf": 0.0, "Ca": 0.03}, "lowest_empty_state_shares": {"O": 0.42, "Si": 0.0, "Hf": 0.55, "Ca": 0.02}, "threshold_shift_V": 1.059, "largest_force_left_eV_per_angstrom": 0.103, "dopants": {"Ca": {"effective_coordination_number": 4.67, "oxygen_bond_angstrom": 2.31, "share_of_its_oxygens_on_Si": 0.57, "share_of_its_oxygens_on_Hf": 0.64}}, "Si_O_Si_bridges": 40, "oxygens_on_one_Si": 16, "O_O_bonds": 0}, "structure_from_the_learned_potentials": {"cell_angstrom": [10.5, 10.5, 29.0], "elements": "O O O Si O O Si Si O O O O O O Si O O Si Si O O O Si O O Si Si Si Si O O O Si Si O O O O O O O O O Si O Si O O O O O O Si Si Si O Si O Si O Si O O Si O Si Si O O O O O O O Hf Hf O O O Hf O O O Hf O Hf Hf O O O O Hf O Hf O O Hf O Hf O Hf O O Hf O Hf O O O O O O Hf O O O O Hf Hf Hf O O O O O Hf O Hf O O O Hf Hf Hf O O Hf O Hf O O O O O Ca Ca O O Ca O Ca O Ca Ca O O Ca O Ca O", "tags": "0101010001001100011110011111000000101000011100110011001110000000111100112121111221111222211111112111122221221222211122112221111212112112212211211111111111111111", "positions_angstrom": [[1.491, 1.993, 8.925], [2.151, 4.283, 10.302], [9.067, 2.102, 5.419], [3.519, 9.758, 11.282], [9.126, 8.83, 7.576], [5.258, 2.762, 12.62], [10.117, 4.784, 8.3], [3.852, 3.66, 6.588], [1.049, 8.034, 7.643], [4.039, 8.488, 10.454], [8.272, 7.332, 5.576], [5.706, 0.946, 8.146], [7.441, 2.112, 9.811], [0.501, 10.202, 8.512], [5.2, 6.271, 7.202], [8.322, 10.027, 5.381], [3.523, 3.583, 8.148], [1.009, 0.605, 9.708], [4.28, 2.033, 17.146], [1.157, 5.926, 12.082], [0.115, 6.122, 17.505], [2.605, 4.09, 5.675], [10.39, 8.672, 8.579], [2.223, 10.396, 10.57], [8.438, 8.942, 11.775], [7.002, 9.73, 11.544], [4.874, 8.578, 13.463], [1.325, 5.648, 10.506], [1.323, 4.971, 6.05], [8.034, 4.657, 5.772], [4.728, 7.453, 6.196], [4.507, 6.543, 8.65], [7.152, 0.854, 8.897], [3.943, 8.838, 6.492], [2.156, 6.872, 9.763], [4.949, 4.838, 6.498], [10.339, 5.177, 9.864], [9.481, 3.463, 7.596], [6.614, 1.457, 5.7], [8.233, 0.871, 7.678], [0.058, 4.29, 5.31], [6.978, 10.027, 9.933], [3.635, 3.439, 17.59], [3.48, 7.67, 9.187], [1.112, 4.947, 7.678], [1.286, 8.006, 6.031], [10.266, 0.426, 10.815], [3.707, 2.382, 10.422], [4.82, 10.1, 6.066], [6.773, 6.34, 7.463], [8.412, 7.162, 15.99], [10.266, 8.319, 10.142], [9.26, 3.594, 5.979], [5.319, 1.043, 6.555], [2.687, 3.066, 9.406], [0.175, 9.176, 12.806], [4.072, 1.973, 11.931], [9.29, 6.03, 7.661], [9.034, 8.709, 5.952], [0.013, 8.662, 5.302], [8.076, 6.075, 6.58], [2.578, 8.879, 5.642], [1.52, 6.485, 5.553], [8.101, 0.973, 6.055], [3.376, 9.082, 12.791], [9.965, 9.389, 11.39], [9.761, 6.18, 16.032], [9.528, 4.592, 15.662], [3.565, 8.89, 8.071], [4.25, 2.17, 6.159], [4.583, 0.421, 11.612], [7.231, 0.471, 12.545], [7.004, 5.413, 22.991], [10.406, 3.995, 18.86], [4.291, 5.65, 23.091], [4.882, 9.09, 19.374], [1.923, 0.064, 15.744], [1.058, 10.28, 19.74], [2.754, 6.779, 20.074], [4.408, 1.748, 23.13], [8.315, 0.299, 23.133], [8.185, 0.622, 15.46], [0.13, 2.27, 14.358], [9.708, 9.108, 19.406], [6.255, 0.004, 19.601], [7.073, 7.341, 22.305], [1.509, 3.606, 21.522], [5.37, 7.363, 23.524], [0.089, 3.531, 23.11], [4.03, 1.777, 15.549], [2.021, 3.827, 15.536], [1.603, 3.965, 17.711], [0.352, 6.667, 14.916], [2.054, 1.848, 14.783], [8.451, 1.354, 20.78], [8.021, 5.423, 17.957], [9.666, 9.121, 22.926], [0.248, 7.301, 19.872], [4.153, 5.374, 19.232], [5.404, 7.111, 19.154], [9.48, 2.19, 19.19], [8.132, 8.099, 23.698], [8.418, 6.224, 21.16], [9.282, 5.15, 22.685], [5.799, 1.997, 21.698], [1.652, 0.053, 17.788], [2.822, 2.157, 22.049], [5.002, 5.438, 21.276], [8.38, 2.588, 17.498], [2.437, 5.063, 22.528], [3.086, 0.04, 23.29], [8.591, 9.054, 21.216], [6.493, 3.919, 21.543], [8.333, 7.802, 18.754], [3.536, 9.651, 20.913], [5.888, 8.906, 17.367], [10.365, 6.81, 23.171], [4.281, 8.977, 22.76], [6.885, 7.121, 17.528], [6.826, 3.821, 18.119], [4.739, 3.698, 23.605], [5.599, 0.058, 23.251], [8.126, 3.338, 22.589], [3.687, 0.729, 17.926], [0.966, 1.99, 17.681], [9.388, 5.71, 19.394], [2.413, 4.128, 19.701], [9.493, 1.842, 22.468], [5.51, 3.857, 19.595], [0.314, 0.393, 23.078], [2.801, 5.84, 17.563], [8.951, 2.501, 15.424], [6.935, 0.158, 21.625], [1.703, 7.348, 18.383], [8.026, 3.781, 19.915], [2.985, 7.391, 22.986], [1.795, 0.261, 21.557], [9.25, 0.289, 18.483], [1.401, 6.868, 21.779], [5.906, 8.812, 21.357], [0.403, 1.978, 20.893], [0.135, 5.14, 21.14], [0.943, 8.837, 21.894], [3.068, 8.826, 18.099], [4.051, 9.498, 16.115], [3.983, 5.222, 15.677], [5.98, 8.58, 12.231], [2.771, 1.91, 12.943], [7.387, 2.635, 11.841], [0.473, 8.859, 17.689], [1.643, 7.691, 13.406], [5.445, 9.688, 14.48], [7.236, 0.298, 17.518], [0.494, 4.59, 13.871], [5.618, 5.362, 17.257], [7.701, 3.038, 14.119], [6.092, 1.378, 14.326], [5.893, 2.158, 17.224], [8.665, 9.361, 14.186], [4.316, 7.3, 14.337]]}, "structure_after_r2SCAN": {"cell_angstrom": [10.5, 10.5, 29.0], "elements": "O O O Si O O Si Si O O O O O O Si O O Si Si O O O Si O O Si Si Si Si O O O Si Si O O O O O O O O O Si O Si O O O O O O Si Si Si O Si O Si O Si O O Si O Si Si O O O O O O O Hf Hf O O O Hf O O O Hf O Hf Hf O O O O Hf O Hf O O Hf O Hf O Hf O O Hf O Hf O O O O O O Hf O O O O Hf Hf Hf O O O O O Hf O Hf O O O Hf Hf Hf O O Hf O Hf O O O O O Ca Ca O O Ca O Ca O Ca Ca O O Ca O Ca O", "tags": "0101010001001100011110011111000000101000011100110011001110000000111100112121111221111222211111112111122221221222211122112221111212112112212211211111111111111111", "positions_angstrom": [[1.491, 1.993, 8.925], [2.131, 4.265, 10.3], [9.067, 2.102, 5.419], [3.646, 9.829, 11.22], [9.126, 8.83, 7.576], [5.488, 2.818, 12.485], [10.117, 4.784, 8.3], [3.852, 3.66, 6.588], [1.049, 8.034, 7.643], [4.012, 8.449, 10.481], [8.272, 7.332, 5.576], [5.706, 0.946, 8.146], [7.422, 2.14, 9.768], [0.526, 10.192, 8.525], [5.2, 6.271, 7.202], [8.322, 10.027, 5.381], [3.523, 3.583, 8.148], [1.062, 0.602, 9.702], [4.735, 2.264, 17.024], [1.239, 5.998, 12.025], [0.503, 6.394, 17.395], [2.605, 4.09, 5.675], [10.39, 8.672, 8.579], [2.315, 10.44, 10.549], [8.558, 9.017, 11.851], [7.154, 9.827, 11.504], [5.088, 8.728, 13.384], [1.337, 5.653, 10.464], [1.323, 4.971, 6.05], [8.034, 4.657, 5.772], [4.728, 7.453, 6.196], [4.507, 6.543, 8.65], [7.152, 0.854, 8.897], [3.943, 8.838, 6.492], [2.148, 6.86, 9.698], [4.949, 4.838, 6.498], [10.337, 5.175, 9.864], [9.481, 3.463, 7.596], [6.614, 1.457, 5.7], [8.233, 0.871, 7.678], [0.058, 4.29, 5.31], [7.12, 10.011, 9.883], [4.102, 3.673, 17.477], [3.478, 7.668, 9.175], [1.112, 4.947, 7.678], [1.286, 8.006, 6.031], [10.348, 0.438, 10.828], [3.783, 2.445, 10.371], [4.82, 10.1, 6.066], [6.773, 6.34, 7.463], [8.793, 7.387, 15.868], [10.282, 8.318, 10.143], [9.26, 3.594, 5.979], [5.319, 1.043, 6.555], [2.691, 3.065, 9.397], [0.346, 9.18, 12.769], [4.305, 2.01, 11.814], [9.29, 6.03, 7.661], [9.034, 8.709, 5.952], [0.013, 8.662, 5.302], [8.076, 6.075, 6.58], [2.578, 8.879, 5.642], [1.52, 6.485, 5.553], [8.101, 0.973, 6.055], [3.581, 9.273, 12.789], [10.07, 9.401, 11.391], [10.126, 6.376, 15.943], [9.827, 4.796, 15.604], [3.565, 8.89, 8.071], [4.25, 2.17, 6.159], [4.774, 0.466, 11.406], [7.39, 0.63, 12.404], [7.508, 5.671, 22.87], [10.88, 4.25, 18.728], [4.796, 5.908, 22.97], [5.356, 9.346, 19.263], [2.326, 0.266, 15.683], [1.518, 10.533, 19.646], [3.228, 7.02, 19.955], [4.913, 2.005, 23.01], [8.82, 0.556, 23.012], [8.529, 0.787, 15.341], [0.485, 2.454, 14.323], [10.167, 9.35, 19.272], [6.715, 0.275, 19.492], [7.578, 7.598, 22.184], [2.014, 3.864, 21.401], [5.875, 7.621, 23.403], [0.594, 3.788, 22.99], [4.41, 2.005, 15.444], [2.399, 4.025, 15.463], [2.077, 4.181, 17.591], [0.712, 6.818, 14.826], [2.415, 2.023, 14.722], [8.97, 1.583, 20.655], [8.439, 5.705, 17.912], [10.171, 9.378, 22.805], [0.712, 7.556, 19.759], [4.63, 5.602, 19.11], [5.865, 7.36, 19.052], [9.988, 2.423, 19.058], [8.637, 8.356, 23.577], [8.923, 6.481, 21.039], [9.786, 5.408, 22.564], [6.304, 2.255, 21.577], [2.116, 0.286, 17.713], [3.327, 2.414, 21.928], [5.507, 5.695, 21.155], [8.829, 2.806, 17.394], [2.942, 5.32, 22.407], [3.591, 0.297, 23.169], [9.096, 9.312, 21.095], [6.998, 4.176, 21.422], [8.755, 8.13, 18.607], [4.03, 9.914, 20.794], [6.317, 9.163, 17.253], [10.87, 7.068, 23.05], [4.786, 9.235, 22.64], [7.302, 7.37, 17.436], [7.291, 4.061, 18.007], [5.244, 3.955, 23.484], [6.104, 0.316, 23.13], [8.631, 3.595, 22.468], [4.154, 0.964, 17.824], [1.447, 2.222, 17.651], [9.876, 5.944, 19.28], [2.905, 4.385, 19.587], [9.998, 2.1, 22.347], [5.989, 4.093, 19.487], [0.819, 0.65, 22.957], [3.243, 6.072, 17.435], [9.268, 2.668, 15.301], [7.44, 0.415, 21.504], [2.164, 7.578, 18.272], [8.51, 4.004, 19.793], [3.49, 7.648, 22.866], [2.3, 0.518, 21.436], [9.756, 0.535, 18.326], [1.906, 7.126, 21.658], [6.411, 9.069, 21.237], [0.904, 2.25, 20.77], [0.632, 5.387, 21.017], [1.448, 9.094, 21.773], [3.529, 9.058, 18.031], [4.433, 9.668, 16.028], [4.408, 5.428, 15.55], [6.107, 8.671, 12.11], [3.052, 1.931, 12.883], [7.607, 2.826, 11.71], [0.953, 9.089, 17.584], [1.911, 7.77, 13.264], [5.751, 9.825, 14.357], [7.692, 0.534, 17.438], [0.79, 4.73, 13.827], [6.055, 5.59, 17.149], [8.02, 3.204, 13.996], [6.419, 1.525, 14.208], [6.345, 2.407, 17.07], [8.955, 9.385, 14.215], [4.57, 7.456, 14.277]]}, "run_times": ["melt and quench of 2 cells with the learned potential PET-MAD, 64 runs (160 atoms): 2,224 to 5,007 s each on 4 vCPUs (AMD EPYC, Intel Xeon).", "r²SCAN relaxation, 128 runs (160 atoms): 94 to 841 s each on 16 vCPUs (AMD EPYC, Intel Xeon).", "HSE06 single point, 4 runs (160 atoms): 440 to 697 s each on 16 vCPUs (AMD EPYC, Intel Xeon)."]}